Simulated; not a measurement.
{"formula": "Cs4Mg3F10", "space_group": "Cmce", "property": "orbital make-up of the electronic states", "method": {"name": "r²SCAN, with Löwdin's projections of the states", "program": "our DFT code", "known_error": "In our tests on 61 crystals, our DFT code and VASP agreed within 0.05 eV on a centre and 1 point on a share nine times in ten, but another choice of orbitals often changes a share by 10 to 60% of itself, and typically moves a centre by 0.1 eV, or by 0.3 for an early metal's d and 0.7 for a metal's p."}, "notes": ["Our DFT code projects the states on free atoms' orbitals, made orthogonal by Löwdin's method, and our own script averages over energy, so counts and shares are approximate.", "A shell's centre is the mean energy of the middle 80% of its filled states, over all its element's atoms, and its marks are the means around their 10% and 90% points. Its count includes its share of the bonds, so a formally empty shell has one too.", "What a shell has below the lowest energy that is counted, as in the 2s bands of N, O and F, is left out, so its count can be short.", "Energies are from the valence-band top, and states are counted down to −12 eV, or −17 for Cs 5p. A shell may have gaps between its marks, so its centre is a mean and needn't be a level. Weight in a distant band can pull a mark far out, and the centre too.", "The shares of the highest filled and the lowest empty state are means over any states that are degenerate with them. Those within 0.3 eV can differ, since a flatter band nearby can outweigh that state.", "The empty d shell of Cs isn't projected on, so the other atoms' shares take in part of that weight.", "These states are calculated without spin–orbit coupling, which would split Cs 5p.", "The remaining notes are on the crystal's structure and ground state.", "The gap of a halide in r²SCAN is typically 25 to 35% too narrow, by our tests."], "caution": "Some of these results are doubtful; see the notes after them.", "structure": {"cell": {"a": 6.127, "b": 14.559, "c": 13.628}, "sites": [["Cs", "8f", 0, 0.0509, 0.3612], ["Cs", "8f", 0, 0.246, 0.1071], ["Mg", "4a", 0, 0, 0], ["Mg", "8f", 0, 0.1166, 0.8427], ["F", "8e", 0.25, 0.3902, 0.25], ["F", "8f", 0, 0.0257, 0.1428], ["F", "8f", 0, 0.2478, 0.8518], ["F", "16g", 0.2101, 0.0962, 0.96]], "relaxed_in": "r²SCAN", "starting_structure": "a measured one from the Crystallography Open Database"}, "values": {"filled_shells": {"Cs 5p": {"electrons_per_atom": 5.9, "centre_eV": -4.65, "lower_mark_eV": -5.0, "upper_mark_eV": -3.3}, "F 2p": {"electrons_per_atom": 5.8, "centre_eV": -1.12, "lower_mark_eV": -2.6, "upper_mark_eV": -0.2}}, "shares_within_0.3_eV_of_the_valence_band_top_percent": {"F 2p": 97, "the rest": 3}, "shares_within_0.3_eV_of_the_conduction_band_bottom_percent": {"F 2p": 1, "the rest": 99}, "shares_of_the_highest_filled_state_percent": {"F 2p": 95, "the rest": 5}, "shares_of_the_lowest_empty_state_percent": {"the rest": 100}}, "ground_state": {"method": "r²SCAN", "program": "our DFT code", "energy_above_hull_meV_per_atom": 0, "magnetic_order": "none"}, "notes_on_the_results": {"notes": ["The highest energy at which Cs 5p holds most of the states is −4.25 eV, and the next band begins 1.10 eV above that.", "The rest of the states lies in shells that aren't named, such as most elements' outer s, or in no orbital, as between the atoms. At the conduction-band bottom it is so large that the named shells are a poor description. Most metals' empty p shells aren't projected on, so their neighbours' counts and shares take in part of that weight."]}, "run_times": {"this_property": ["Our DFT code, r²SCAN single point with density of states (34 atoms, 75 k-points, 400-point k-mesh for the density of states): 76 s on 16 vCPUs (AMD EPYC)."]}}